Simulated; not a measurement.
{"material": "amorphous SiO₂/largely crystalline HfO₂ with an oxide layer of 75% Ga and 25% Ba", "family": "dipole layers between amorphous silica and largely crystalline hafnia", "design": {"dopant": "Ga", "codopant": "Ba", "share": 25}, "added_cations_1e14_per_cm2": {"Ba": 1.81, "Ga": 5.44}, "method": "Learned potentials made this structure. NEP89 quenched the two films, and PET-MAD relaxed them, and then, with every mass set to 25 u, melted the middle of the stack at 5000 K, held it at 3200 K for 4.5 ps, cooled it to 1400 K in 9 ps and then to 100 K, and relaxed it. r²SCAN at 500 eV (PAW, Γ point, dipole correction) then relaxed it for up to 12 steps, towards 0.12 eV/Å. Atoms tagged 0 stayed where the potentials put them, and those tagged 2 moved as one body. The undoped stacks' and crystalline oxides' values were calculated beforehand in the DFT code, with the same PAW files. A threshold shift is the vacuum step of a blank, which is the same stack with a layer of HfO₂, less this stack's.", "check_against_measurements": "This method missed its check: for six elements, differences between mean shifts were 0.32 V off, where 0.25 was allowed and predicting no change gives 0.44. That supports a large change's direction, and not its size. The other quantities are unchecked. No measured shift was compared for Ba. No measured shift was compared for Ga.", "limits": "There is no silicon channel, gate metal or fixed charge, and the layer was put at the interface by hand. The potentials have no explicit long-range electrostatics. PET-MAD's energies favour large dipoles more than r²SCAN's do, so it probably exaggerates differences between layers. The slab's free faces can set its gap. The melt's height is fixed by an assumed volume for each oxide, which the added thickness mostly repeats.", "note": "This is one small glass. Its step scatters from glass to glass by 0.6 to 1.2 V, depending on the layer, so only the mean of many is a prediction. A state's shares are as the DFT code divides it among the atoms, and another division would give other shares.", "zero_of_the_shifts": "The blank only adds HfO₂ to HfO₂, which should shift nothing, yet its vacuum step lies 0.26 ± 0.05 V from that of the stack with no layer, for an unknown cause. So the zero of these shifts is unsure by about that much, and those from the blank were mostly more negative than the measured ones.", "threshold_shift_of_all_cells_V": {"mean": -0.39, "standard_error": 0.079, "cells": 128, "mean_from_the_stack_with_no_layer": -0.126}, "r2SCAN": {"vacuum_step_hafnia_less_silica_eV": -1.941, "slab_gap_eV": 3.926, "highest_filled_state_shares": {"Si": 0.0, "O": 0.91, "Hf": 0.04, "Ba": 0.02, "Ga": 0.03}, "lowest_empty_state_shares": {"Si": 0.0, "O": 0.4, "Hf": 0.59, "Ba": 0.0, "Ga": 0.0}, "threshold_shift_V": 0.461, "largest_force_left_eV_per_angstrom": 0.071, "dopants": {"Ba": {"effective_coordination_number": 6.28, "oxygen_bond_angstrom": 2.772, "share_of_its_oxygens_on_Si": 0.31, "share_of_its_oxygens_on_Hf": 0.62}, "Ga": {"effective_coordination_number": 3.94, "oxygen_bond_angstrom": 1.859, "share_of_its_oxygens_on_Si": 0.4, "share_of_its_oxygens_on_Hf": 0.6}}, "Si_O_Si_bridges": 44, "oxygens_on_one_Si": 8, "O_O_bonds": 0}, "structure_from_the_learned_potentials": {"cell_angstrom": [10.5, 10.5, 29.0], "elements": "Si O Si O O O O O O Si O O Si O O O Si O O O Si O O O Si O O O O O Si O Si Si Si Si Si Si O O O O O Si Si O O O Si O O Si O Si Si O O Si O Si O O O O Si O O O O O Si O O Hf O O O O O O O O Hf Hf O Hf O O Hf O O O O O O O O O Hf Hf Hf Hf Hf Hf Hf O Hf O O O O O Hf Hf Hf Hf O O O Hf O O O Hf O O O Hf O O O O O Hf Hf O O O O Hf O Hf O O O O Ba O O O O Ga Ga O Ga Ba O Ga O O Ga O Ga", "tags": "0010100110000100011111110000010100001110001101101101011001100100011011102112212211121121212121122212121112211112112122112222112222121221121212211111111111111111111", "positions_angstrom": [[4.132, 8.754, 5.992], [2.688, 8.373, 5.291], [0.439, 9.283, 12.185], [7.721, 10.191, 6.354], [8.558, 6.639, 14.807], [3.812, 10.216, 6.6], [1.936, 1.716, 6.111], [5.138, 0.856, 10.154], [4.594, 8.934, 12.192], [5.612, 3.394, 6.704], [0.353, 2.418, 8.201], [10.269, 0.332, 6.707], [8.254, 7.881, 8.528], [9.507, 2.527, 10.388], [8.756, 3.938, 7.963], [3.432, 5.638, 8.411], [9.342, 2.672, 8.794], [2.957, 2.13, 10.827], [3.058, 3.857, 12.803], [6.849, 2.641, 10.627], [3.924, 3.094, 11.678], [4.674, 4.099, 10.666], [0.759, 2.739, 12.196], [1.229, 6.242, 9.763], [0.407, 1.832, 6.662], [3.043, 1.366, 8.38], [9.001, 9.326, 8.511], [4.945, 4.82, 6.281], [0.233, 7.231, 5.612], [10.421, 7.882, 11.482], [9.237, 6.753, 6.051], [3.326, 7.609, 10.242], [8.638, 3.799, 6.336], [2.546, 6.866, 9.036], [3.883, 5.871, 6.856], [1.753, 7.31, 6.138], [0.313, 6.339, 11.072], [6.092, 1.397, 11.384], [2.945, 10.048, 10.241], [9.83, 2.774, 5.835], [2.514, 5.866, 5.96], [5.71, 3.415, 8.309], [1.064, 4.124, 14.416], [1.416, 4.031, 12.849], [7.04, 8.724, 6.134], [7.546, 6.334, 12.379], [1.06, 5.495, 12.244], [8.46, 1.379, 8.316], [6.054, 3.825, 9.845], [0.121, 0.186, 11.359], [4.424, 7.41, 6.881], [7.925, 6.108, 10.837], [5.634, 8.903, 5.33], [7.379, 7.083, 13.81], [10.084, 1.727, 11.69], [9.16, 6.843, 7.674], [8.917, 5.226, 5.623], [3.538, 0.97, 9.857], [7.905, 7.51, 10.034], [3.354, 1.25, 6.812], [6.888, 8.104, 7.656], [9.436, 5.541, 10.776], [7.098, 3.296, 6.039], [4.581, 2.198, 6.3], [8.854, 0.055, 7.466], [2.018, 8.976, 12.336], [9.084, 1.611, 12.944], [1.863, 7.658, 7.758], [6.938, 5.154, 9.998], [7.246, 8.727, 13.635], [3.272, 8.864, 11.298], [8.114, 7.74, 5.388], [9.067, 1.597, 23.655], [6.834, 1.68, 17.842], [5.763, 5.237, 16.331], [6.258, 1.594, 23.705], [9.068, 5.099, 23.653], [7.869, 8.469, 20.05], [1.328, 3.345, 21.894], [3.823, 8.595, 23.656], [0.033, 1.425, 19.857], [0.586, 6.531, 18.945], [1.391, 8.396, 18.266], [10.362, 10.344, 23.282], [8.266, 5.119, 19.981], [4.025, 3.294, 19.504], [3.818, 1.602, 23.651], [5.509, 3.326, 18.184], [7.695, 1.596, 22.182], [6.55, 1.927, 16.0], [3.859, 6.844, 21.696], [0.098, 8.567, 16.519], [9.073, 8.597, 23.656], [5.043, 2.175, 12.454], [3.006, 7.115, 17.835], [3.815, 5.099, 23.657], [6.257, 5.095, 23.706], [3.852, 3.352, 21.696], [6.598, 5.134, 18.097], [5.112, 6.846, 23.282], [4.479, 6.839, 15.982], [2.446, 5.097, 22.18], [9.164, 3.126, 19.477], [9.242, 6.935, 19.592], [4.148, 6.931, 19.563], [6.578, 3.346, 21.893], [10.364, 6.846, 23.278], [0.258, 3.631, 18.306], [5.258, 5.231, 19.684], [5.058, 1.005, 18.805], [7.77, 1.664, 20.084], [9.104, 3.344, 21.699], [1.717, 5.023, 17.983], [1.121, 1.636, 18.121], [7.694, 5.096, 22.182], [3.712, 10.372, 19.604], [9.107, 10.344, 21.698], [1.008, 5.096, 23.703], [5.044, 8.793, 19.781], [9.001, 0.004, 19.494], [1.007, 1.595, 23.709], [6.264, 8.597, 23.708], [6.581, 10.345, 21.89], [5.107, 3.346, 23.28], [7.954, 3.595, 17.904], [8.586, 0.221, 15.25], [6.583, 6.847, 21.895], [5.115, 10.344, 23.28], [1.331, 10.346, 21.894], [3.857, 10.342, 21.699], [4.77, 8.784, 15.561], [9.107, 6.847, 21.696], [9.116, 1.422, 17.95], [2.45, 8.597, 22.182], [2.444, 1.596, 22.183], [2.791, 1.649, 20.112], [2.744, 5.032, 19.82], [1.334, 6.848, 21.888], [10.244, 8.903, 19.296], [10.358, 3.344, 23.282], [0.726, 1.041, 16.24], [7.699, 8.596, 22.183], [1.014, 8.594, 23.705], [2.56, 8.475, 20.042], [8.389, 6.687, 17.768], [5.7, 7.164, 18.02], [4.453, 3.074, 15.442], [5.818, 6.811, 14.24], [2.177, 10.296, 18.208], [0.466, 5.854, 16.41], [10.193, 9.484, 13.622], [10.27, 10.112, 15.493], [1.785, 5.669, 15.115], [3.007, 5.009, 16.426], [5.284, 8.684, 13.828], [9.118, 2.783, 15.43], [7.4, 10.132, 18.139], [8.21, 10.456, 13.472], [2.677, 3.011, 17.983], [6.932, 0.319, 12.158], [9.512, 6.998, 16.303], [2.994, 6.872, 14.627], [6.532, 8.673, 18.704]]}, "structure_after_r2SCAN": {"cell_angstrom": [10.5, 10.5, 29.0], "elements": "Si O Si O O O O O O Si O O Si O O O Si O O O Si O O O Si O O O O O Si O Si Si Si Si Si Si O O O O O Si Si O O O Si O O Si O Si Si O O Si O Si O O O O Si O O O O O Si O O Hf O O O O O O O O Hf Hf O Hf O O Hf O O O O O O O O O Hf Hf Hf Hf Hf Hf Hf O Hf O O O O O Hf Hf Hf Hf O O O Hf O O O Hf O O O Hf O O O O O Hf Hf O O O O Hf O Hf O O O O Ba O O O O Ga Ga O Ga Ba O Ga O O Ga O Ga", "tags": "0010100110000100011111110000010100001110001101101101011001100100011011102112212211121121212121122212121112211112112122112222112222121221121212211111111111111111111", "positions_angstrom": [[4.132, 8.754, 5.992], [2.688, 8.373, 5.291], [0.312, 9.26, 12.119], [7.721, 10.191, 6.354], [8.28, 6.527, 14.689], [3.812, 10.216, 6.6], [1.936, 1.716, 6.111], [5.047, 0.876, 10.156], [4.458, 9.062, 12.182], [5.612, 3.394, 6.704], [0.353, 2.418, 8.201], [10.269, 0.332, 6.707], [8.254, 7.881, 8.528], [9.46, 2.556, 10.387], [8.756, 3.938, 7.963], [3.432, 5.638, 8.411], [9.342, 2.672, 8.794], [2.875, 2.195, 10.784], [2.939, 3.908, 12.752], [6.77, 2.668, 10.655], [3.835, 3.156, 11.641], [4.622, 4.155, 10.654], [0.699, 2.667, 12.194], [1.236, 6.22, 9.771], [0.407, 1.832, 6.662], [3.043, 1.366, 8.38], [9.001, 9.326, 8.511], [4.945, 4.82, 6.281], [0.233, 7.231, 5.612], [10.329, 7.856, 11.407], [9.237, 6.753, 6.051], [3.29, 7.658, 10.231], [8.638, 3.799, 6.336], [2.546, 6.866, 9.036], [3.883, 5.871, 6.856], [1.753, 7.31, 6.138], [0.235, 6.318, 11.013], [5.975, 1.435, 11.382], [2.8, 10.102, 10.26], [9.83, 2.774, 5.835], [2.514, 5.866, 5.96], [5.71, 3.415, 8.309], [0.927, 4.075, 14.374], [1.292, 4.003, 12.812], [7.04, 8.724, 6.134], [7.374, 6.242, 12.281], [0.89, 5.464, 12.234], [8.46, 1.379, 8.316], [5.998, 3.843, 9.833], [0.024, 0.162, 11.291], [4.424, 7.41, 6.881], [7.85, 6.095, 10.76], [5.634, 8.903, 5.33], [7.137, 7.022, 13.678], [10.006, 1.695, 11.656], [9.16, 6.843, 7.674], [8.917, 5.226, 5.623], [3.455, 0.993, 9.867], [7.865, 7.529, 10.028], [3.354, 1.25, 6.812], [6.888, 8.104, 7.656], [9.36, 5.531, 10.688], [7.098, 3.296, 6.039], [4.581, 2.198, 6.3], [8.854, 0.055, 7.466], [1.887, 8.963, 12.317], [8.975, 1.563, 12.873], [1.863, 7.658, 7.758], [6.887, 5.168, 9.883], [7.084, 8.667, 13.53], [3.151, 8.905, 11.287], [8.114, 7.74, 5.388], [8.61, 1.6, 23.464], [6.429, 1.648, 17.649], [5.43, 5.184, 16.158], [5.801, 1.598, 23.514], [8.611, 5.102, 23.461], [7.423, 8.473, 19.86], [0.871, 3.349, 21.702], [3.366, 8.599, 23.465], [-0.402, 1.441, 19.731], [0.165, 6.528, 18.784], [0.984, 8.399, 18.122], [9.905, 10.347, 23.09], [7.805, 5.123, 19.788], [3.584, 3.331, 19.329], [3.361, 1.605, 23.46], [5.108, 3.29, 18.047], [7.238, 1.6, 21.991], [6.181, 1.915, 15.813], [3.402, 6.848, 21.505], [-0.25, 8.573, 16.388], [8.617, 8.601, 23.464], [4.924, 2.221, 12.434], [2.593, 7.154, 17.693], [3.358, 5.102, 23.465], [5.8, 5.098, 23.515], [3.396, 3.356, 21.505], [6.199, 5.09, 17.947], [4.655, 6.849, 23.091], [4.215, 6.817, 15.818], [1.99, 5.1, 21.989], [8.747, 3.123, 19.306], [8.821, 6.95, 19.409], [3.728, 6.945, 19.389], [6.121, 3.35, 21.701], [9.908, 6.849, 23.086], [-0.153, 3.649, 18.164], [4.8, 5.214, 19.5], [4.63, 0.936, 18.531], [7.339, 1.661, 19.884], [8.647, 3.348, 21.507], [1.309, 5.039, 17.814], [0.703, 1.661, 17.986], [7.238, 5.1, 21.99], [3.289, 10.377, 19.409], [8.65, 10.348, 21.507], [0.552, 5.1, 23.512], [4.624, 8.802, 19.575], [8.592, -0.002, 19.32], [0.551, 1.598, 23.518], [5.807, 8.601, 23.516], [6.124, 10.348, 21.698], [4.65, 3.35, 23.088], [7.552, 3.554, 17.721], [8.315, 0.201, 15.138], [6.126, 6.851, 21.704], [4.658, 10.348, 23.089], [0.874, 10.35, 21.702], [3.401, 10.346, 21.508], [4.605, 8.777, 15.506], [8.651, 6.851, 21.504], [8.787, 1.404, 17.774], [1.993, 8.6, 21.991], [1.987, 1.6, 21.991], [2.358, 1.66, 19.911], [2.301, 5.041, 19.658], [0.877, 6.851, 21.696], [9.82, 8.892, 19.15], [9.901, 3.348, 23.091], [0.426, 1.095, 16.08], [7.243, 8.6, 21.992], [0.558, 8.598, 23.514], [2.14, 8.49, 19.881], [8.011, 6.687, 17.587], [5.309, 7.128, 17.865], [3.967, 2.957, 15.403], [5.564, 6.8, 14.084], [1.742, 10.298, 18.046], [0.138, 5.867, 16.236], [10.001, 9.46, 13.526], [10.012, 10.144, 15.377], [1.519, 5.711, 14.996], [2.716, 5.075, 16.34], [5.15, 8.722, 13.785], [8.75, 2.813, 15.263], [7.019, 10.124, 17.94], [8.062, 10.404, 13.362], [2.264, 3.036, 17.796], [6.776, 0.32, 12.134], [9.18, 7.006, 16.166], [2.715, 6.915, 14.494], [6.109, 8.684, 18.489]]}, "run_times": ["melt and quench of 2 cells with the learned potential PET-MAD, 64 runs (163 atoms): 2,168 to 7,586 s each on 4 vCPUs (AMD EPYC, Intel Xeon).", "r²SCAN relaxation, 128 runs (163 atoms): 116 to 710 s each on 16 vCPUs (AMD EPYC, Intel Xeon).", "HSE06 single point, 4 runs (163 atoms): 454 to 679 s each on 16 vCPUs (AMD EPYC)."]}